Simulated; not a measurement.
{"formula": "BeO", "space_group": "F-43m", "property": "lattice thermal conductivity", "of": {"temperature_K": 300}, "method": {"name": "the phonons' Boltzmann equation with three-phonon, four-phonon and isotope scattering, and wave-like tunnelling between branches, on forces from r²SCAN", "program": "The DFT code, phono3py 4.13 and FourPhonon 1.3, with our own scripts for the force constants", "known_error": "In our test of r²SCAN near 300 K on 44 crystals that are bonded in three dimensions, it lay typically 13% above single crystals' measured values and 50% above polycrystals', and one in ten was off by a factor of 2."}, "notes": ["The conductivity is a mean over directions, for the perfect lattice as it is at 0 K, whether or not that survives to this temperature.", "The force constants were fitted to the forces in 76 randomly displaced supercells, with Born charges found by perturbation theory with r²SCAN.", "The strongest bonds set the cubic forces' share, which says little of a loosely held atom.", "The carriers' medians are weighted by the heat that each mode carries, and that of the free path needn't be the product of the other two. These medians follow whichever modes still carry the heat, so more scattering can raise them.", "Branches are counted from the lowest at each wavevector.", "The phonons' mesh has 9,261 wavevectors, and a listed mode's share of the heat is that of all its equivalent wavevectors together. The modes nearest Γ also stand for the longer waves that the mesh misses, so their shares, and those of the lowest frequencies, depend on the mesh.", "The grains' walls are taken to scatter every phonon.", "Wavevectors q are in the reciprocal axes of the conventional cell.", "The remaining notes are on the crystal's structure and ground state.", "The gap in r²SCAN is typically 20 to 30% too narrow, by our tests."], "caution": "The crystal's structure or ground state is in some doubt; see the notes after the results.", "values": {"conductivity_W_per_m_K": 460, "isotopically_pure_conductivity_W_per_m_K": 470, "conductivity_in_100_nm_grains_W_per_m_K": 190, "frequency_below_which_heat_is_carried_in_100_nm_grains_cm-1": {"50%": 414, "90%": 584}, "percent_of_heat_by_the_lowest_three_branches_in_100_nm_grains": 98, "lattice_thermal_diffusivity_mm2_per_s": 150, "isochoric_heat_capacity_MJ_per_m3_K": 3.04, "heat_carriers": {"median_free_path_nm": 110, "median_speed_km_per_s": 7.0, "median_lifetime_ps": 15, "percent_of_heat_capacity_that_carries_half_the_heat": 18}, "frequency_below_which_heat_is_carried_cm-1": {"50%": 385, "90%": 559}, "percent_of_heat_by_frequency_cm-1": {"0 to 100": 7, "100 to 200": 12, "200 to 300": 13, "300 to 400": 21, "400 to 500": 26, "500 to 600": 15, "600 to 700": 4, "over 700": 1}, "percent_of_heat_by_branch": {"1": 38, "2": 37, "3": 24, "4": 0, "5": 0, "6": 0}, "modes_that_carry_the_most_heat": [{"branch": 3, "at": "q = (2/21, 0, 0)", "equivalent_wavevectors": 6, "frequency_cm-1": 95, "speed_km_per_s": 11, "lifetime_ps": 210, "percent_of_heat": 1.9}, {"branch": 3, "at": "q = (1/21, 1/21, 1/21)", "equivalent_wavevectors": 8, "frequency_cm-1": 96, "speed_km_per_s": 13, "lifetime_ps": 73, "percent_of_heat": 1.3}, {"branch": 1, "at": "q = (1/7, 1/21, 1/21)", "equivalent_wavevectors": 24, "frequency_cm-1": 102, "speed_km_per_s": 7.8, "lifetime_ps": 68, "percent_of_heat": 1.0}, {"branch": 3, "at": "q = (2/21, 2/21, 0)", "equivalent_wavevectors": 12, "frequency_cm-1": 148, "speed_km_per_s": 12, "lifetime_ps": 54, "percent_of_heat": 0.9}, {"branch": 3, "at": "q = (1/7, 1/21, 1/21)", "equivalent_wavevectors": 24, "frequency_cm-1": 170, "speed_km_per_s": 12, "lifetime_ps": 28, "percent_of_heat": 0.9}, {"branch": 1, "at": "q = (1/21, 1/21, 1/21)", "equivalent_wavevectors": 8, "frequency_cm-1": 50, "speed_km_per_s": 6.9, "lifetime_ps": 180, "percent_of_heat": 0.9}, {"branch": 2, "at": "q = (1/21, 1/21, 1/21)", "equivalent_wavevectors": 8, "frequency_cm-1": 50, "speed_km_per_s": 6.9, "lifetime_ps": 180, "percent_of_heat": 0.9}, {"branch": 1, "at": "q = (5/21, 1/7, 1/21)", "equivalent_wavevectors": 48, "frequency_cm-1": 160, "speed_km_per_s": 7.1, "lifetime_ps": 39, "percent_of_heat": 0.8}], "heat_capacity_weighted_anharmonic_linewidth_percent_of_frequency": 0.16, "cubic_forces_at_classical_thermal_displacements_percent_of_harmonic": 12, "four_phonon_percent_of_heat_carrying_phonons_scattering": 5, "tunnelling_percent_of_conductivity": 0}, "measured": ["Measured on BeO (P63mc): thermal conductivity 2.1 W/(cm K) (density 2.8 g/cm3).", "Measured on BeO (alpha, P63mc): thermal conductivity 2.72 W/(cm K) (300 K).", "Measured on BeO (P63mc): thermal conductivity 2.5 W/(cm K) (approximate)."], "structure": {"cell": {"a": 3.796}, "sites": [["Be", "4a", 0, 0, 0], ["O", "4c", 0.25, 0.25, 0.25]], "relaxed_in": "r²SCAN", "starting_structure": "a calculated one from the Alexandria database"}, "ground_state": {"method": "r²SCAN", "program": "dft", "energy_above_hull_meV_per_atom": 7, "magnetic_order": "none"}, "notes_on_the_results": {"notes": ["The conductivity would be 12% higher without four-phonon scattering, and 17% lower in the relaxation-time approximation.", "Our own correction for the longest sound waves, which phono3py's mesh samples poorly, gives 3% of the conductivity.", "By the fitted force constants, the lowest optical mode at Γ is 725 cm⁻¹, with 64% of its kinetic energy on Be and 36% on O; and the lowest mode of the waves that double the cell, at L, is 335 cm⁻¹, moving the atoms mostly across the wavevector, with 67% of its kinetic energy on O and 33% on Be.", "A separate calculation of its harmonic spectrum, by frozen waves, found no imaginary mode at its own wavevectors.", "The remaining notes are on the crystal's structure and ground state.", "The crystal lies 7 meV per atom above another structure of this formula, a measured one (COD 9008861) in space group P6_3mc."]}, "run_times": {"this_property": ["Drawing of randomly displaced supercells: 1 s on 4 vCPUs (Intel Xeon).", "r²SCAN single point, 80 runs: from 4 s (18 atoms, 18 k-points) to 14 s (32 atoms, 18 k-points) on 4 vCPUs (AMD EPYC), summing to 11 min.", "r²SCAN DFPT permittivity and Born charges with their ground state (2 atoms, 9×9×9 k-mesh, further k-points of its own for the field's response): 6 s on 4 vCPUs (AMD EPYC).", "phono3py and FourPhonon, phonon Boltzmann transport with three-phonon scattering and randomly sampled four-phonon processes, after a fit of force constants to given forces (2 atoms, 9,261 three-phonon q-points): 1.9 min on 16 vCPUs (AMD EPYC).", "Together these used 75 vCPU-minutes."]}}